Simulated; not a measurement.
{"formula": "Ba3SiO5", "space_group": "I4/mcm", "property": "orbital make-up of the electronic states", "method": {"name": "r²SCAN, with Löwdin's projections of the states", "program": "our DFT code", "known_error": "In our tests on 61 crystals, our DFT code and VASP agreed within 0.05 eV on a centre and 1 point on a share nine times in ten, but another choice of orbitals often changes a share by 10 to 60% of itself, and typically moves a centre by 0.1 eV, or by 0.3 for an early metal's d and 0.7 for a metal's p."}, "notes": ["Our DFT code projects the states on free atoms' orbitals, made orthogonal by Löwdin's method, and our own script averages over energy, so counts and shares are approximate.", "A shell's centre is the mean energy of the middle 80% of its filled states, over all its element's atoms, and its marks are the means around their 10% and 90% points. Its count includes its share of the bonds, so a formally empty shell has one too.", "What a shell has below the lowest energy that is counted, as in the 2s bands of N, O and F, is left out, so its count can be short.", "Energies are from the valence-band top, and states are counted down to −12 eV, or −17 for Ba 5p. A shell may have gaps between its marks, so its centre is a mean and needn't be a level. Weight in a distant band can pull a mark far out, and the centre too.", "The shares of the highest filled and the lowest empty state are means over any states that are degenerate with them. Those within 0.3 eV can differ, since a flatter band nearby can outweigh that state.", "The rest of the states lies in shells that aren't named, such as most elements' outer s, or in no orbital, as between the atoms. Most metals' empty p shells aren't projected on, so their neighbours' counts and shares take in part of that weight.", "The empty d shell of Ba is projected on for the shares, and not for the counts.", "The d shell of Ba is wide enough to take in part of the neighbours' states, so its weight in the filled states can be too high.", "These states are calculated without spin–orbit coupling, which would split Ba 5p.", "The remaining notes are on the crystal's structure and ground state.", "The gap in r²SCAN is typically 20 to 30% too narrow, by our tests."], "structure": {"cell": {"a": 7.299, "c": 11.274}, "sites": [["Ba", "4a", 0, 0, 0.25], ["Ba", "8h", 0.1825, 0.6825, 0], ["Si", "4b", 0, 0.5, 0.25], ["O", "4c", 0, 0, 0], ["O", "16l", 0.1272, 0.6272, 0.3373]], "relaxed_in": "r²SCAN", "starting_structure": "a measured one from the Crystallography Open Database"}, "values": {"filled_shells": {"Ba 5p": {"electrons_per_atom": 5.9, "centre_eV": -11.37, "lower_mark_eV": -11.9, "upper_mark_eV": -10.2}, "Si 3p": {"electrons_per_atom": 0.9, "centre_eV": -4.29, "lower_mark_eV": -6.3, "upper_mark_eV": -3.3}, "O 2p": {"electrons_per_atom": 5.3, "centre_eV": -2.41, "lower_mark_eV": -4.9, "upper_mark_eV": -0.7}}, "shares_within_0.3_eV_of_the_valence_band_top_percent": {"O 2p": 87, "Ba 5d": 6, "the rest": 7}, "shares_within_0.3_eV_of_the_conduction_band_bottom_percent": {"Ba 5d": 87, "O 2p": 4, "Si 3p": 3, "the rest": 5}, "shares_of_the_highest_filled_state_percent": {"O 2p": 89, "Ba 5d": 3, "the rest": 8}, "shares_of_the_lowest_empty_state_percent": {"Ba 5d": 84, "Si 3p": 6, "O 2p": 3, "the rest": 7}}, "ground_state": {"method": "r²SCAN", "program": "our DFT code", "energy_above_hull_meV_per_atom": 0, "magnetic_order": "none"}, "notes_on_the_results": {"notes": ["The highest energy at which Ba 5p holds most of the states is −10.62 eV, and the next band begins 4.45 eV above that."]}, "run_times": {"this_property": ["Our DFT code, r²SCAN single point with density of states, 2 runs (18 atoms, 5×5×5 k-mesh, 10×10×10 k-mesh for the density of states): 26 to 27 s each on 16 vCPUs.", "Of these, the runs added for the analysis of the shells used 6.9 vCPU-minutes.", "Of these, the runs added for the analysis of the band edges used 7.2 vCPU-minutes."]}}